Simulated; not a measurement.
{"formula": "La10OSe14", "space_group": "I4_1/acd", "property": "relaxed structure and ground state", "method": {"name": "BEEF-vdW", "program": "VASP 6.6.1", "in_general": "The crystal is relaxed with density functional theory in VASP, a plane-wave PAW code, using BEEF-vdW, a nonlocal van der Waals functional that was trained on molecules, solids and surfaces, with spin. DFT starts from a learned potential's guess (PET-MAD or PET-OMat) where that lies near the starting structure, and from the starting structure too where the guess goes far. A few collinear magnetic orders are tried wherever a moment survives, and the relaxation keeps the starting symmetry unless such an order lowers it. All this is at 0 K, for perfectly ordered crystals, without zero-point energy, spin–orbit coupling or a Hubbard U. VASP gives the energies, forces and stresses, and our own optimiser moves the atoms and the cell, with the stress corrected for the finite cutoff."}, "values": {"volume_Å3_per_atom": 27.6, "density_g_per_cm3": 6.04, "formation_energy_eV_per_atom": -2.167, "band_gap_eV": 1.62, "least_direct_gap_eV": 1.64, "magnetic_order": "none"}, "structure": {"origin_choice": 2, "cell": {"a": 16.094, "c": 21.314}, "sites": [["La", "16f", 0.1345, 0.3845, 0.125], ["La", "32g", 0.0057, 0.3793, 0.3097], ["La", "32g", 0.1288, 0.0277, 0.0471], ["O", "8a", 0, 0.25, 0.375], ["Se", "16e", 0.3527, 0, 0.25], ["Se", "32g", 0.0235, 0.1181, 0.5023], ["Se", "32g", 0.0382, 0.071, 0.1722], ["Se", "32g", 0.1563, 0.072, 0.9068]], "relaxed_in": "BEEF-vdW", "starting_structure": "a measured one from the Crystallography Open Database", "before_relaxation": {"space_group": "I4_1/acd", "origin_choice": 2, "cell": {"a": 15.92, "c": 21.065}, "sites": [["La", "16f", 0.1333, 0.3833, 0.125], ["La", "32g", 0.0043, 0.3796, 0.3096], ["La", "32g", 0.13, 0.0269, 0.0472], ["O", "8a", 0, 0.25, 0.375], ["Se", "16e", 0.3552, 0, 0.25], ["Se", "32g", 0.0219, 0.1187, 0.5012], ["Se", "32g", 0.0391, 0.071, 0.1717], ["Se", "32g", 0.1578, 0.0705, 0.9073]]}}, "measured": ["The calculation began from the structure of COD 1508488 (Weber et al., Crystals, 2012, doi:10.3390/cryst2031136)."], "notes_on_the_results": {"notes": ["Relaxed La₁₀OSe₁₄: space group I4_1/acd, 100 atoms in the primitive cell, 27.60 Å³ per atom, 6.04 g/cm³", "Neighbours: La1 has 8 Se at 3.04 to 3.26 Å. La2 has 1 O at 2.50 Å and 7 Se at 2.96 to 3.56 Å [1 more Se at 4.13 Å]. La3 has 8 Se (7 at 3.01 to 3.15 and 1 at 3.67 Å) and 1 La at 3.94 Å [distorted LaSe₈ triangular dodecahedron]. O has 4 La at 2.50 Å. Se1 has 6 La (2 at 3.04, 2 at 3.25 and 2 at 3.26 Å). Se2 has 5 La (4 at 2.96 to 3.17 and 1 at 3.56 Å). Se3 has 5 La at 3.04 to 3.19 Å. Se4 has 6 La at 3.07 to 3.67 Å.", "Formation energy: −2.167 eV per atom, from double hcp La (space group P6_3/mmc), O₂ molecules and trigonal Se (space group P3_121).", "Magnetism: no moments survive from a start with parallel spins.", "Band gap (BEEF-vdW): 1.62 eV, indirect, from Γ to a point near k = (0, 0, 0.33). At their nearest, the two edges' k-points lie 0.10 Å⁻¹ apart. The least direct gap is 1.64 eV, at Γ. Here k is in the reciprocal axes of the conventional cell."]}, "run_times": {"this_calculation": ["The learned potential PET-MAD, first guess at the structure, which DFT may not use (100 atoms): 20 s on 4 vCPUs (AMD EPYC).", "VASP, BEEF-vdW single point, 2 runs (100 atoms): 71 min (4 k-points, spin-polarised, light settings) and 80 min (2×2×2 k-mesh) on 32 vCPUs (AMD EPYC).", "The learned potential PET-OMat, finite-difference Hessian to precondition DFT's relaxation (100 atoms): 19 s on 4 vCPUs (AMD EPYC).", "VASP, BEEF-vdW relaxation (100 atoms, 4 k-points, 4 steps): 4.5 h on 32 vCPUs (AMD EPYC).", "VASP, BEEF-vdW single point with band energies, unfinished (100 atoms, 4 k-points): 10 h on 32 vCPUs (AMD EPYC).", "VASP, BEEF-vdW single point with band energies (100 atoms, 2×2×2 k-mesh, bands at 34 k-points): 9.1 h on 32 vCPUs (AMD EPYC).", "Together these used 836 vCPU-hours."]}}